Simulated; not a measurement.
{"formula": "RbScCr2O8", "space_group": "P-3m1", "property": "orbital make-up of the electronic states", "method": {"name": "r²SCAN, with Löwdin's projections of the states", "program": "our DFT code", "known_error": "In our tests on 61 crystals, our DFT code and VASP agreed within 0.05 eV on a centre and 1 point on a share nine times in ten, but another choice of orbitals often changes a share by 10 to 60% of itself, and typically moves a centre by 0.1 eV, or by 0.3 for an early metal's d and 0.7 for a metal's p."}, "notes": ["Our DFT code projects the states on free atoms' orbitals, made orthogonal by Löwdin's method, and our own script averages over energy, so counts and shares are approximate.", "A shell's centre is the mean energy of the middle 80% of its filled states, over all its element's atoms, and its marks are the means around their 10% and 90% points. Its count includes its share of the bonds, so a formally empty shell has one too.", "What a shell has below the lowest energy that is counted, as in the 2s bands of N, O and F, is left out, so its count can be short.", "Energies are from the valence-band top, and states are counted down to −12 eV, or −17 for Rb 4p. A shell may have gaps between its marks, so its centre is a mean and needn't be a level. Weight in a distant band can pull a mark far out, and the centre too.", "The shares of the highest filled and the lowest empty state are means over any states that are degenerate with them. Those within 0.3 eV can differ, since a flatter band nearby can outweigh that state.", "The rest of the states lies in shells that aren't named, such as most elements' outer s, or in no orbital, as between the atoms. Most metals' empty p shells aren't projected on, so their neighbours' counts and shares take in part of that weight.", "The d shell of Sc is wide enough to take in part of the neighbours' states, so its weight in the filled states can be too high.", "These states are calculated without spin–orbit coupling, which would split Rb 4p.", "The remaining notes are on the crystal's structure and ground state.", "In a chromate or an alkali metal's vanadate, the gap in r²SCAN can be too wide, as four were by 15 to 23% in our tests."], "values": {"filled_shells": {"Rb 4p": {"electrons_per_atom": 6.0, "centre_eV": -8.05, "lower_mark_eV": -8.1, "upper_mark_eV": -8.0}, "Sc 3d": {"electrons_per_atom": 1.1, "centre_eV": -2.91, "lower_mark_eV": -4.2, "upper_mark_eV": -1.0}, "Cr 3d": {"electrons_per_atom": 3.9, "centre_eV": -3.68, "lower_mark_eV": -4.3, "upper_mark_eV": -2.9}, "O 2p": {"electrons_per_atom": 4.7, "centre_eV": -2.09, "lower_mark_eV": -4.0, "upper_mark_eV": -0.4}}, "shares_within_0.3_eV_of_the_valence_band_top_percent": {"O 2p": 99, "the rest": 1}, "shares_within_0.3_eV_of_the_conduction_band_bottom_percent": {"Cr 3d": 52, "O 2p": 31, "Sc 3d": 12, "the rest": 5}, "shares_of_the_highest_filled_state_percent": {"O 2p": 100}, "shares_of_the_lowest_empty_state_percent": {"Cr 3d": 54, "O 2p": 26, "Sc 3d": 16, "the rest": 4}}, "structure": {"cell": {"a": 5.569, "c": 7.638}, "sites": [["Rb", "1a", 0, 0, 0], ["Sc", "1b", 0, 0, 0.5], ["Cr", "2d", "1/3", "2/3", 0.2643], ["O", "2d", "1/3", "2/3", 0.0555], ["O", "6i", 0.1713, 0.8287, 0.3342]], "relaxed_in": "r²SCAN", "starting_structure": "a calculated one from the Materials Cloud three-dimensional crystals database, as copied in the data set Massive Atomic Diversity"}, "ground_state": {"method": "r²SCAN", "program": "our DFT code", "energy_above_hull_meV_per_atom": 0, "magnetic_order": "none"}, "notes_on_the_results": {"notes": ["The highest energy at which Rb 4p holds most of the states is −8.00 eV, and the next band begins 3.40 eV above that."]}, "run_times": {"this_property": ["Our DFT code, r²SCAN single point with density of states (12 atoms, 100 k-points, 1,152-point k-mesh for the density of states): 14 s on 16 vCPUs (AMD EPYC)."]}}